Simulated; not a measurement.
{"formula": "C14H15N5S", "space_group": "P-1", "property": "effective masses", "method": {"name": "r²SCAN+rVV10 without spin–orbit coupling or phonons, as the bare bands' conductivity masses, averaged over each edge's carriers at 300 K", "program": "The DFT code and BoltzTraP2 26.3.1", "known_error": "We have no test on crystals of molecules or on bands as narrow as its electrons', whose masses depend strongly on the functional, and whose real carriers often hop as small polarons."}, "notes": ["A carrier's mass is the harmonic mean over directions.", "The distance to the next band is the least at one k-point, among the states within 0.1 eV of the edge.", "Coordinates of k are in the reciprocal axes of the conventional cell."], "caution": "The crystal's structure or ground state is in some doubt; see the notes after the results.", "values": {"electron_mass_mₑ": 5.1, "electron_masses_by_direction_mₑ": {"at 5° from [101]": 2.2, "at 13° from the normal to the ac plane": 11, "at 22° from [10−1]": 31}, "electron_density_of_states_mass_mₑ": 7.5, "effective_density_of_conduction_states_at_300_K_per_cm3": 5.2e+20, "conduction_bottom_at": "Γ", "distance_to_the_next_conduction_band_eV": 0.15, "hole_mass_mₑ": 2.1, "hole_masses_by_direction_mₑ": {"at 27° from [01−1]": 1.1, "at 5° from [111]": 2.7, "at 17° from [10−1]": 6.8}, "hole_density_of_states_mass_mₑ": 2.2, "effective_density_of_valence_states_at_300_K_per_cm3": 8.2e+19, "valence_top_at": "zone-boundary point k = (0.5, 0, 0)", "distance_to_the_next_valence_band_eV": 0.53}, "structure": {"cell": {"a": 7.944, "b": 7.956, "c": 10.366, "alpha": 93.88, "beta": 94.86, "gamma": 94.54}, "sites": [["C", "2i", -0.0031, 0.2395, 0.0097], ["C", "2i", 0.0368, 0.5681, 0.2958], ["C", "2i", 0.0575, 0.6304, 0.1762], ["C", "2i", 0.0651, 0.2788, 0.8894], ["C", "2i", 0.1085, 0.3942, 0.6459], ["C", "2i", 0.1651, 0.6995, 0.992], ["C", "2i", 0.2098, 0.2422, 0.8289], ["C", "2i", 0.2289, 0.2993, 0.7064], ["C", "2i", 0.2541, 0.0344, 0.2198], ["C", "2i", 0.2894, 0.7205, 0.8956], ["C", "2i", 0.2863, 0.8312, 0.5488], ["C", "2i", 0.2914, 0.9051, 0.4206], ["C", "2i", 0.3475, 0.5413, 0.1385], ["C", "2i", 0.4192, 0.7054, 0.5687], ["H", "2i", 0.1302, 0.4939, 0.342], ["H", "2i", 0.1286, 0.4392, 0.5516], ["H", "2i", 0.1588, 0.7705, 0.5552], ["H", "2i", 0.2332, 0.7847, 0.8153], ["H", "2i", 0.3033, 0.168, 0.8747], ["H", "2i", 0.3259, 0.5979, 0.8587], ["H", "2i", 0.3052, 0.9341, 0.6257], ["H", "2i", 0.3399, 0.2689, 0.6582], ["H", "2i", 0.3332, 0.4066, 0.107], ["H", "2i", 0.3749, 0.5584, 0.2435], ["H", "2i", 0.4037, 0.7974, 0.9382], ["H", "2i", 0.3995, 0.6013, 0.4932], ["H", "2i", 0.4121, 0.6527, 0.6625], ["H", "2i", 0.4532, 0.6039, 0.0951], ["H", "2i", 0.4534, 0.2346, 0.4358], ["N", "2i", 0.057, 0.1633, 0.1135], ["N", "2i", 0.1947, 0.6206, 0.1015], ["N", "2i", 0.2061, 0.1114, 0.1104], ["N", "2i", 0.3918, 0.954, 0.2304], ["N", "2i", 0.4108, 0.8792, 0.344], ["S", "2i", 0.1378, 0.0268, 0.3569]], "relaxed_in": "r²SCAN+rVV10", "starting_structure": "a measured one from the Crystallography Open Database"}, "ground_state": {"method": "r²SCAN+rVV10", "program": "dft", "energy_above_hull_meV_per_atom": 232, "magnetic_order": "none"}, "notes_on_the_results": {"notes": ["The remaining notes are on the crystal's structure and ground state.", "Its volume ends 8% smaller than in the measured structure from which it began. The calculation leaves out thermal and zero-point expansion.", "In our tests on crystals of molecules, so narrow a gap in r²SCAN+rVV10 was typically 25 to 40% narrower than HSE06's, which may itself be too narrow."]}, "run_times": {"this_property": ["r²SCAN+rVV10 single point with band energies, 5 runs (70 atoms, 18 k-points): from 17 s (bands at 144 k-points) to 62 s (bands at 292 k-points) on 16 vCPUs, summing to 3.1 min.", "BoltzTraP2, band interpolation and Boltzmann transport (70 atoms, 4 bands, 446 irreducible k-points): 4 s on 4 vCPUs (AMD EPYC).", "Together these used 50 vCPU-minutes."]}}